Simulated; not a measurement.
{"formula": "BaSbF6", "space_group": "C2/m", "property": "magnetic ordering temperature, exchange couplings and magnons", "method": {"name": "r²SCAN linear response, with a classical Monte Carlo", "program": "The DFT code and UppASD 6.0.2", "known_error": "Our tests had too few crystals with such spins to give its error."}, "notes": ["The spins are turned slightly, with all the electrons free to relax, and the energy is mapped on E = −Σ J e·e over pairs of unit vectors, so a positive J favours parallel spins.", "The response is on a k-mesh of 75 points, with 172 empty bands and a smearing of 0.05 eV.", "The Curie–Weiss temperature is much rougher than an ordering temperature, and can have the wrong sign where couplings compete.", "An element's sites are numbered as they come in the structure.", "The values leave out spin–orbit coupling.", "The remaining notes are on the crystal's structure and ground state.", "r²SCAN can choose the wrong magnetic order, or give one to a crystal that really has none."], "caution": "Some of these results are doubtful; see the notes after them.", "structure": {"cell": {"a": 11.282, "b": 6.553, "c": 6.517, "beta": 125.19}, "sites": [["Ba", "2a", 0, 0, 0], ["Sb", "2d", 0, 0.5, 0.5], ["F", "4i", 0.2805, 0, 0.2466], ["F", "8j", 0.0171, 0.2802, 0.2975]], "relaxed_in": "r²SCAN", "starting_structure": "a calculated one from the Alexandria database"}, "values": {"neel_temperature_K": null}, "ground_state": {"method": "r²SCAN", "program": "dft", "energy_above_hull_meV_per_atom": 193, "magnetic_order": "antiferromagnetic"}, "notes_on_the_results": {"notes": ["None of the figures below is given as a value, since its spins lie on molecules or small clusters, whose atoms turn together, and the model takes each atom for a spin of its own.", "In this calculation it is an insulator. Its spins are Sb 0.36, F1 0.09 and F2 0.09 μB, as the DFT code shares out the whole cell's spin among its atoms, which gives them much of what they induce around them.", "The chief couplings in meV, each with the first atom's number of such neighbours and how their spins lie: Sb–F1 +38.0 (2 at 2.04 Å, parallel); Sb–F2 +37.3 (4 at 2.04 Å, parallel); F1–F2 +3.1 (4 at 2.88 Å, parallel), −0.02 (4 at 3.67 Å, half opposed); F2–F2 +3.1 (2 at 2.88 Å, parallel), −0.02 (2 at 3.67 Å, half opposed), +4.7 (1 at 4.07 Å, parallel); F1–F1 +4.8 (1 at 4.07 Å, parallel).", "All of one atom's couplings add up to: Sb +230, F1 +55.5, F2 +54.6 meV. In such a sum each counts as positive where it favours this order. The model fades them out between 7 and 14 Å, and each sum is of the faded ones, though the chief couplings are given whole. In the model, parallel spins lie 0.87 meV per spin above this order, with the structure held.", "This order isn't quite stable in the model, but cooling it in UppASD finds nothing that is lower by a thousandth of its energy.", "In a classical Monte Carlo (UppASD) it is disordered even at a twenty-fifth of the 399 K of mean field, so no ordering temperature or magnons are given. Its couplings of over a twentieth of the strongest join the spins only into small groups. The Curie–Weiss temperature is +334 K for these classical spins.", "With the same couplings, quantum spins that all had one S would have mean-field and Curie–Weiss temperatures (S + 1)/S times as large as these classical ones. But the model's moments differ in size, and if the real spins do too, no such factor holds.", "The remaining notes are on the crystal's structure and ground state.", "Where a spin is spread over several atoms, as here, the gap in r²SCAN was typically about half of HSE06's in our tests.", "By the formula's charges, its Sb has a partly filled s shell, so in the real crystal those ions may split into two valences, and have no moments. In our tests the lowest forms of BaBiO₃, SrBiO₃ and BiO₂ had two Bi sites and no moments."]}, "run_times": {"this_property": ["r²SCAN single point (16 atoms, 32 k-points, spin-polarised, light settings): 17 s on 4 vCPUs (AMD EPYC).", "r²SCAN single point with exchange couplings (16 atoms, 75 k-points, spin-polarised): 11 min on 16 vCPUs (AMD EPYC).", "UppASD, classical Heisenberg Monte Carlo temperature scan with the model's ground state and spin waves (14 spins and 2,840 couplings per cell, supercells of some thousands of spins): 9 s on 16 vCPUs (Intel Xeon).", "Together these used 3.1 vCPU-hours."]}}